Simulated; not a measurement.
{"material": "β-Al₁.₅In₀.₂₅Ga₀.₂₅O₃/β-Al₀.₅Ga₁.₅O₃ on β-Ga₂O₃(010)", "family": "junctions of β-Ga₂O₃'s alloys", "design": {"substrate": "beta-Ga2O3", "face": "010", "first": "beta-Al1.5In0.25Ga0.25O3", "second": "beta-Al0.5Ga1.5O3"}, "junction": "β-Al₁.₅In₀.₂₅Ga₀.₂₅O₃/β-Al₀.₅Ga₁.₅O₃ on β-Ga₂O₃(010)", "structure": "β-gallia", "substrate": "β-Ga₂O₃", "face": "(010)", "method": {"program": "dft", "version": "0.2.0 for most permittivities and relaxations of superlattices", "settings": "PAW at 520 eV. Each layer is relaxed in r²SCAN as a strained bulk crystal. Its band edges are those of a dielectric-dependent hybrid, which is PBE0 with its share of exact exchange set once to the inverse of the layer's electronic permittivity in r²SCAN. r²SCAN adds the shifts from a finer k-mesh and from spin–orbit coupling. The potentials at the atoms of an r²SCAN superlattice line up the two layers, whose middles are held while the interfaces relax, and the barriers are the mean of its two interfaces'."}, "check_against_measurements": {"summary": "The barrier for electrons was compared with 10 measured junctions of β-(Al,Ga)₂O₃ on β-Ga₂O₃ (Bhuiyan et al., 2020, 2021 and 2023; Wakabayashi et al., 2018), each a valence offset from photoemission plus measured gaps, with up to 52% Al, which was rounded to eighths. Its mean error was 0.07 eV in a value and 0.12 eV in a change between two junctions, but nine of the ten come from one laboratory and are uncertain by 0.15 to 0.2 eV, and four are on (100), which isn't offered here since its calculated value depends by up to 0.2 eV on where the alloy's cell is cut. The barrier for holes, on which the type of alignment rests, failed its check, and the face's effect, alloys with In or more Al, other substrates and the gaps are unchecked.", "properties": {"barrier for electrons": {"bar": "met", "least_change_taken_as_resolved": "0.2 eV"}}, "failed": {"barrier for holes": "an error in a change of 0.133 eV, against a bar of 0.06 and 0.125 for predicting no change"}}, "warnings": "An alloy is one small ordered cell, the interfaces are undoped, and the atoms don't vibrate. Whether a layer could be grown, or would relax its strain, separate or take another structure, is untested.", "definitions": "The barrier for electrons is the second layer's conduction edge less the first's, and that for holes is the first's valence edge less the second's. Of the four methods, the last is the result, and the only one that the check against measurements speaks of. The substrate only sets the lattice in the plane. Strain is positive under tension, against a lattice that in an alloy is interpolated linearly between calculated ones.", "barriers_from_the_first_layer_into_the_second_eV": {"r²SCAN": {"electrons": -0.42, "holes": -0.031}, "HSE06": {"electrons": -0.345, "holes": -0.06}, "dielectric-dependent hybrid": {"electrons": -0.455, "holes": -0.28}, "that hybrid with spin–orbit coupling": {"electrons": -0.456, "holes": -0.28}}, "calculated_alignment": "straddling (type I)", "layers": [{"material": "β-Al₁.₅In₀.₂₅Ga₀.₂₅O₃", "is_an_ordered_model_of_an_alloy": true, "strains_along_the_cell_vectors_in_the_plane_percent": [1.57, 1.26], "principal_strains_in_the_plane_percent": [1.03, 1.67], "strain_along_the_growth_percent": -0.57, "mean_bonds_A": {"In–O": 2.14, "Al–O": 1.959, "Al–O in tetrahedra": 1.788, "Ga–O in tetrahedra": 1.832}, "electronic_permittivity_r2scan": 3.22, "share_of_exact_exchange": 0.311, "orbitals_of_the_edges_r2scan": {"valence": {"O 2p": 0.979, "Al 3p": 0.013}, "conduction": {"O 2s": 0.271, "O 2p": 0.119, "In 5s": 0.227, "Al 3s": 0.195, "Al 3p": 0.02, "Ga 4s": 0.154, "Ga 4p": 0.01}}, "gap_eV": {"r²SCAN": 3.729, "HSE06": 4.81, "dielectric-dependent hybrid": 6.175, "that hybrid with spin–orbit coupling": 6.176}, "structure_before_relaxing_A": {"symbols": ["O", "O", "O", "O", "O", "O", "O", "O", "O", "O", "O", "O", "In", "Al", "Al", "Al", "Al", "Al", "Ga", "Al"], "cell": [[5.809, 0.0, 0.0], [-2.925066, 11.899769, 0.0], [0.0, 0.0, 2.964996]], "positions": [[0.156354, 1.963462, 0.0], [2.764431, 2.05866, 0.0], [0.04208, 5.902285, 0.0], [2.841854, 5.997484, 0.0], [0.119503, 9.841109, 0.0], [2.72758, 9.936307, 0.0], [4.304387, 0.047599, 1.482498], [1.582036, 3.891225, 1.482498], [4.190113, 3.986423, 1.482498], [-1.306179, 7.913346, 1.482498], [1.301898, 8.008545, 1.482498], [-1.420453, 11.85217, 1.482498], [2.990452, 4.045922, 0.0], [-0.106518, 7.853848, 0.0], [1.356015, 1.903963, 1.482498], [1.527919, 9.995806, 1.482498], [4.354899, 1.070979, 0.0], [-1.470965, 10.82879, 0.0], [-0.008432, 4.878905, 1.482498], [2.892366, 7.020864, 1.482498]]}, "structure_after_relaxing_A": {"symbols": ["O", "O", "O", "O", "O", "O", "O", "O", "O", "O", "O", "O", "In", "Al", "Al", "Al", "Al", "Al", "Ga", "Al"], "cell": [[5.809, 0.0, 0.0], [-2.925066, 11.899769, 0.0], [0.0, 0.0, 2.971924]], "positions": [[0.13476, 1.704797, -0.0], [2.718305, 1.854453, 0.0], [0.120768, 6.057026, 0.0], [2.886098, 6.268058, 0.0], [0.092887, 9.857814, -0.0], [2.696955, 10.00738, 0.0], [4.272882, 0.004858, 1.485962], [1.425205, 3.748641, 1.485962], [4.359818, 3.965542, 1.485962], [-1.239926, 7.943781, 1.485962], [1.340936, 8.121024, 1.485962], [-1.448639, 11.724674, 1.485962], [2.936573, 4.087418, 0.0], [-0.048732, 7.940685, -0.0], [1.30665, 1.702441, 1.485962], [1.496488, 10.046925, 1.485962], [4.316348, 0.968575, 0.0], [-1.495926, 10.773087, 0.0], [0.032327, 4.988438, 1.485962], [2.935563, 7.232073, 1.485962]]}}, {"material": "β-Al₀.₅Ga₁.₅O₃", "is_an_ordered_model_of_an_alloy": true, "strains_along_the_cell_vectors_in_the_plane_percent": [0.83, 0.92], "principal_strains_in_the_plane_percent": [0.82, 0.96], "strain_along_the_growth_percent": -0.83, "mean_bonds_A": {"Al–O": 1.945, "Ga–O": 1.995, "Ga–O in tetrahedra": 1.848}, "electronic_permittivity_r2scan": 3.57, "share_of_exact_exchange": 0.28, "orbitals_of_the_edges_r2scan": {"valence": {"O 2p": 0.983, "Ga 4p": 0.006, "Ga 3d": 0.006}, "conduction": {"O 2s": 0.303, "O 2p": 0.046, "Al 3s": 0.075, "Ga 4s": 0.559, "Ga 4p": 0.016}}, "gap_eV": {"r²SCAN": 3.278, "HSE06": 4.406, "dielectric-dependent hybrid": 5.439, "that hybrid with spin–orbit coupling": 5.44}, "structure_before_relaxing_A": {"symbols": ["O", "O", "O", "O", "O", "O", "O", "O", "O", "O", "O", "O", "Al", "Al", "Ga", "Ga", "Ga", "Ga", "Ga", "Ga"], "cell": [[5.809, 0.0, 0.0], [-2.925066, 11.899769, 0.0], [0.0, 0.0, 2.991042]], "positions": [[0.156354, 1.963462, 0.0], [2.764431, 2.05866, 0.0], [0.04208, 5.902285, 0.0], [2.841854, 5.997484, 0.0], [0.119503, 9.841109, 0.0], [2.72758, 9.936307, 0.0], [4.304387, 0.047599, 1.495521], [1.582036, 3.891225, 1.495521], [4.190113, 3.986423, 1.495521], [-1.306179, 7.913346, 1.495521], [1.301898, 8.008545, 1.495521], [-1.420453, 11.85217, 1.495521], [2.990452, 4.045922, 0.0], [-0.106518, 7.853848, 0.0], [1.356015, 1.903963, 1.495521], [1.527919, 9.995806, 1.495521], [4.354899, 1.070979, 0.0], [-1.470965, 10.82879, 0.0], [-0.008432, 4.878905, 1.495521], [2.892366, 7.020864, 1.495521]]}, "structure_after_relaxing_A": {"symbols": ["O", "O", "O", "O", "O", "O", "O", "O", "O", "O", "O", "O", "Al", "Al", "Ga", "Ga", "Ga", "Ga", "Ga", "Ga"], "cell": [[5.809, 0.0, 0.0], [-2.925066, 11.899769, 0.0], [0.0, 0.0, 2.982012]], "positions": [[0.155898, 1.981749, 0.0], [2.794061, 2.137197, 0.0], [0.035914, 5.950538, 0.0], [2.84802, 5.949231, 0.0], [0.089873, 9.762572, 0.0], [2.728036, 9.91802, 0.0], [4.297626, 0.031885, 1.491006], [1.61184, 3.928555, 1.491006], [4.146273, 4.044425, 1.491006], [-1.262339, 7.855344, 1.491006], [1.272094, 7.971214, 1.491006], [-1.413692, 11.867884, 1.491006], [2.977465, 4.0897, 0.0], [-0.093531, 7.810069, 0.0], [1.386395, 1.920402, 1.491006], [1.497539, 9.979367, 1.491006], [4.353545, 1.100213, 0.0], [-1.469611, 10.799557, 0.0], [-0.017654, 4.879998, 1.491006], [2.901588, 7.019771, 1.491006]]}}], "superlattice": {"thicknesses_A": {"β-Al₀.₅Ga₁.₅O₃": 10.4, "β-Al₁.₅In₀.₂₅Ga₀.₂₅O₃": 10.4}, "atoms_held": [2, 5, 9, 12, 16, 19, 22, 25, 29, 32, 36, 39, 44, 47, 50, 53, 58, 61, 64, 67, 71, 74, 78, 81, 85, 88, 93, 96, 100, 103, 107, 110, 113, 116, 121, 124, 127, 130, 135, 138], "structure_before_relaxing_A": {"symbols": ["O", "O", "O", "O", "O", "O", "O", "O", "O", "O", "O", "O", "O", "O", "O", "O", "O", "O", "O", "O", "O", "O", "O", "O", "O", "O", "O", "O", "O", "O", "O", "O", "O", "O", "O", "O", "O", "O", "O", "O", "O", "O", "Al", "Al", "Al", "Al", "Al", "Al", "Al", "Ga", "Ga", "Ga", "Ga", "Ga", "Ga", "Ga", "Ga", "Ga", "Ga", "Ga", "Ga", "Ga", "Ga", "Ga", "Ga", "Ga", "Ga", "Ga", "Ga", "Ga", "O", "O", "O", "O", "O", "O", "O", "O", "O", "O", "O", "O", "O", "O", "O", "O", "O", "O", "O", "O", "O", "O", "O", "O", "O", "O", "O", "O", "O", "O", "O", "O", "O", "O", "O", "O", "O", "O", "O", "O", "O", "O", "In", "In", "In", "Al", "Al", "Al", "Al", "Al", "Al", "Al", "Al", "Al", "Al", "Al", "Al", "Al", "Al", "Al", "Al", "Al", "Al", "Ga", "Ga", "Ga", "Ga", "Al", "Al", "Al"], "cell": [[5.809, 0.0, 0.0], [-2.925066, 11.899769, 0.0], [0.0, 0.0, 20.838776]], "positions": [[0.155898, 1.981749, 0.0], [0.155898, 1.981749, 2.982012], [0.155898, 1.981749, 5.964024], [0.155898, 1.981749, 8.946036], [2.794061, 2.137197, 2.982012], [2.794061, 2.137197, 5.964024], [2.794061, 2.137197, 8.946036], [0.035914, 5.950538, 0.0], [0.035914, 5.950538, 2.982012], [0.035914, 5.950538, 5.964024], [0.035914, 5.950538, 8.946036], [2.84802, 5.949231, 2.982012], [2.84802, 5.949231, 5.964024], [2.84802, 5.949231, 8.946036], [0.089873, 9.762572, 0.0], [0.089873, 9.762572, 2.982012], [0.089873, 9.762572, 5.964024], [0.089873, 9.762572, 8.946036], [2.728036, 9.91802, 2.982012], [2.728036, 9.91802, 5.964024], [2.728036, 9.91802, 8.946036], [4.297626, 0.031885, 1.491006], [4.297626, 0.031885, 4.473018], [4.297626, 0.031885, 7.45503], [1.61184, 3.928555, 1.491006], [1.61184, 3.928555, 4.473018], [1.61184, 3.928555, 7.45503], [1.61184, 3.928555, 10.437042], [4.146273, 4.044425, 1.491006], [4.146273, 4.044425, 4.473018], [4.146273, 4.044425, 7.45503], [-1.262339, 7.855344, 1.491006], [-1.262339, 7.855344, 4.473018], [-1.262339, 7.855344, 7.45503], [-1.262339, 7.855344, 10.437042], [1.272094, 7.971214, 1.491006], [1.272094, 7.971214, 4.473018], [1.272094, 7.971214, 7.45503], [-1.413692, 11.867884, 1.491006], [-1.413692, 11.867884, 4.473018], [-1.413692, 11.867884, 7.45503], [-1.413692, 11.867884, 10.437042], [2.977465, 4.0897, 0.0], [2.977465, 4.0897, 2.982012], [2.977465, 4.0897, 5.964024], [2.977465, 4.0897, 8.946036], [-0.093531, 7.810069, 2.982012], [-0.093531, 7.810069, 5.964024], [-0.093531, 7.810069, 8.946036], [1.386395, 1.920402, 1.491006], [1.386395, 1.920402, 4.473018], [1.386395, 1.920402, 7.45503], [1.497539, 9.979367, 1.491006], [1.497539, 9.979367, 4.473018], [1.497539, 9.979367, 7.45503], [1.497539, 9.979367, 10.437042], [4.353545, 1.100213, 0.0], [4.353545, 1.100213, 2.982012], [4.353545, 1.100213, 5.964024], [4.353545, 1.100213, 8.946036], [-1.469611, 10.799557, 2.982012], [-1.469611, 10.799557, 5.964024], [-1.469611, 10.799557, 8.946036], [-0.017654, 4.879998, 1.491006], [-0.017654, 4.879998, 4.473018], [-0.017654, 4.879998, 7.45503], [2.901588, 7.019771, 1.491006], [2.901588, 7.019771, 4.473018], [2.901588, 7.019771, 7.45503], [2.901588, 7.019771, 10.437042], [0.13476, 1.704797, 11.923004], [0.13476, 1.704797, 14.894928], [0.13476, 1.704797, 17.866852], [2.718305, 1.854453, 11.923004], [2.718305, 1.854453, 14.894928], [2.718305, 1.854453, 17.866852], [2.718305, 1.854453, -0.0], [0.120768, 6.057026, 11.923004], [0.120768, 6.057026, 14.894928], [0.120768, 6.057026, 17.866852], [2.886098, 6.268058, 11.923004], [2.886098, 6.268058, 14.894928], [2.886098, 6.268058, 17.866852], [2.886098, 6.268058, -0.0], [0.092887, 9.857814, 11.923004], [0.092887, 9.857814, 14.894928], [0.092887, 9.857814, 17.866852], [2.696955, 10.00738, 11.923004], [2.696955, 10.00738, 14.894928], [2.696955, 10.00738, 17.866852], [2.696955, 10.00738, -0.0], [4.272882, 0.004858, 10.437042], [4.272882, 0.004858, 13.408966], [4.272882, 0.004858, 16.38089], [4.272882, 0.004858, 19.352814], [1.425205, 3.748641, 13.408966], [1.425205, 3.748641, 16.38089], [1.425205, 3.748641, 19.352814], [4.359818, 3.965542, 10.437042], [4.359818, 3.965542, 13.408966], [4.359818, 3.965542, 16.38089], [4.359818, 3.965542, 19.352814], [-1.239926, 7.943781, 13.408966], [-1.239926, 7.943781, 16.38089], [-1.239926, 7.943781, 19.352814], [1.340936, 8.121024, 10.437042], [1.340936, 8.121024, 13.408966], [1.340936, 8.121024, 16.38089], [1.340936, 8.121024, 19.352814], [-1.448639, 11.724674, 13.408966], [-1.448639, 11.724674, 16.38089], [-1.448639, 11.724674, 19.352814], [2.936573, 4.087418, 11.923004], [2.936573, 4.087418, 14.894928], [2.936573, 4.087418, 17.866852], [-0.048732, 7.940685, 11.923004], [-0.048732, 7.940685, 14.894928], [-0.048732, 7.940685, 17.866852], [-0.048732, 7.940685, -0.0], [1.30665, 1.702441, 10.437042], [1.30665, 1.702441, 13.408966], [1.30665, 1.702441, 16.38089], [1.30665, 1.702441, 19.352814], [1.496488, 10.046925, 13.408966], [1.496488, 10.046925, 16.38089], [1.496488, 10.046925, 19.352814], [4.316348, 0.968575, 11.923004], [4.316348, 0.968575, 14.894928], [4.316348, 0.968575, 17.866852], [-1.495926, 10.773087, 11.923004], [-1.495926, 10.773087, 14.894928], [-1.495926, 10.773087, 17.866852], [-1.495926, 10.773087, -0.0], [0.032327, 4.988438, 10.437042], [0.032327, 4.988438, 13.408966], [0.032327, 4.988438, 16.38089], [0.032327, 4.988438, 19.352814], [2.935563, 7.232073, 13.408966], [2.935563, 7.232073, 16.38089], [2.935563, 7.232073, 19.352814]]}, "structure_after_relaxing_A": {"symbols": ["O", "O", "O", "O", "O", "O", "O", "O", "O", "O", "O", "O", "O", "O", "O", "O", "O", "O", "O", "O", "O", "O", "O", "O", "O", "O", "O", "O", "O", "O", "O", "O", "O", "O", "O", "O", "O", "O", "O", "O", "O", "O", "Al", "Al", "Al", "Al", "Al", "Al", "Al", "Ga", "Ga", "Ga", "Ga", "Ga", "Ga", "Ga", "Ga", "Ga", "Ga", "Ga", "Ga", "Ga", "Ga", "Ga", "Ga", "Ga", "Ga", "Ga", "Ga", "Ga", "O", "O", "O", "O", "O", "O", "O", "O", "O", "O", "O", "O", "O", "O", "O", "O", "O", "O", "O", "O", "O", "O", "O", "O", "O", "O", "O", "O", "O", "O", "O", "O", "O", "O", "O", "O", "O", "O", "O", "O", "O", "O", "In", "In", "In", "Al", "Al", "Al", "Al", "Al", "Al", "Al", "Al", "Al", "Al", "Al", "Al", "Al", "Al", "Al", "Al", "Al", "Al", "Ga", "Ga", "Ga", "Ga", "Al", "Al", "Al"], "cell": [[5.809, 0.0, 0.0], [-2.925066, 11.899769, 0.0], [0.0, 0.0, 20.838776]], "positions": [[0.183702, 1.853096, -0.069994], [0.167691, 1.954408, 2.956472], [0.155898, 1.981749, 5.964024], [0.200769, 1.86306, 9.009573], [2.787355, 2.127557, 2.968032], [2.794061, 2.137197, 5.964024], [2.767217, 2.085564, 8.978219], [0.062495, 6.013076, 0.039749], [0.035272, 5.963417, 2.988656], [0.035914, 5.950538, 5.964024], [0.060375, 6.003053, 8.908838], [2.835928, 5.957069, 2.966006], [2.84802, 5.949231, 5.964024], [2.839655, 5.956971, 8.976313], [0.060591, 9.815514, -0.04928], [0.092141, 9.766805, 2.982712], [0.089873, 9.762572, 5.964024], [0.098018, 9.789114, 8.934747], [2.723394, 9.930845, 2.972176], [2.728036, 9.91802, 5.964024], [2.725854, 9.929432, 8.961122], [4.282223, 0.032967, 1.480612], [4.297626, 0.031885, 4.473018], [4.303548, 0.041283, 7.461867], [1.59776, 3.922253, 1.488764], [1.61184, 3.928555, 4.473018], [1.604902, 3.918841, 7.447975], [1.521559, 3.813447, 10.302385], [4.131745, 4.06241, 1.522676], [4.146273, 4.044425, 4.473018], [4.146699, 4.039367, 7.420295], [-1.274218, 7.880335, 1.49167], [-1.262339, 7.855344, 4.473018], [-1.269829, 7.864838, 7.448653], [-1.24127, 7.915238, 10.419271], [1.277515, 8.007921, 1.473394], [1.272094, 7.971214, 4.473018], [1.276349, 7.98328, 7.451871], [-1.421521, 11.792627, 1.41902], [-1.413692, 11.867884, 4.473018], [-1.407634, 11.852719, 7.458792], [-1.428751, 11.815359, 10.499683], [2.943492, 4.07662, 0.07089], [2.964593, 4.085227, 2.996606], [2.977465, 4.0897, 5.964024], [2.955583, 4.05576, 8.869337], [-0.097687, 7.831021, 2.982649], [-0.093531, 7.810069, 5.964024], [-0.083719, 7.859202, 8.926722], [1.379633, 1.857162, 1.449089], [1.386395, 1.920402, 4.473018], [1.376751, 1.88686, 7.476974], [1.51687, 9.9998, 1.455395], [1.497539, 9.979367, 4.473018], [1.501689, 9.995865, 7.458931], [1.510201, 10.023367, 10.46876], [4.338851, 1.057469, -0.045252], [4.350885, 1.09301, 2.973458], [4.353545, 1.100213, 5.964024], [4.349618, 1.087774, 8.974929], [-1.466804, 10.80197, 2.96635], [-1.469611, 10.799557, 5.964024], [-1.469743, 10.80738, 8.968218], [-0.027631, 4.897021, 1.499764], [-0.017654, 4.879998, 4.473018], [-0.022781, 4.888426, 7.450859], [2.895725, 7.018921, 1.461668], [2.901588, 7.019771, 4.473018], [2.898097, 7.01949, 7.462657], [2.913442, 7.112032, 10.424777], [0.144873, 1.785668, 11.934062], [0.13476, 1.704797, 14.894928], [0.136724, 1.754027, 17.866129], [2.737809, 1.889508, 11.923921], [2.718305, 1.854453, 14.894928], [2.729002, 1.876837, 17.867975], [2.761087, 2.076246, -0.040161], [0.070418, 5.990456, 11.881805], [0.120768, 6.057026, 14.894928], [0.080428, 6.000758, 17.908201], [2.865079, 6.198769, 12.014209], [2.886098, 6.268058, 14.894928], [2.868502, 6.243042, 17.832789], [2.837744, 6.005748, -0.093271], [0.069411, 9.835946, 11.96414], [0.092887, 9.857814, 14.894928], [0.081367, 9.834324, 17.881738], [2.737072, 9.99163, 11.990402], [2.696955, 10.00738, 14.894928], [2.700094, 10.006469, 17.856449], [2.726411, 9.999584, -0.074895], [4.285965, 0.043034, 10.485858], [4.280267, 0.011096, 13.408491], [4.272882, 0.004858, 16.38089], [4.270297, -0.018367, 19.298489], [1.448389, 3.749211, 13.388121], [1.425205, 3.748641, 16.38089], [1.514006, 3.814874, 19.480132], [4.24856, 4.002559, 10.204203], [4.36307, 3.942718, 13.389294], [4.359818, 3.965542, 16.38089], [4.236721, 4.008182, 19.57159], [-1.238015, 7.92423, 13.409983], [-1.239926, 7.943781, 16.38089], [-1.278329, 7.875154, 19.365962], [1.273503, 8.033591, 10.437484], [1.333057, 8.109552, 13.410684], [1.340936, 8.121024, 16.38089], [1.335464, 8.06751, 19.357218], [-1.441718, 11.755311, 13.425188], [-1.448639, 11.724674, 16.38089], [-1.431213, 11.780169, 19.341428], [2.979545, 4.086384, 11.853652], [2.936573, 4.087418, 14.894928], [2.962258, 4.098988, 17.923926], [-0.06992, 7.891578, 11.920565], [-0.048732, 7.940685, 14.894928], [-0.069326, 7.900284, 17.885158], [-0.090586, 7.874295, 0.00466], [1.35889, 1.806817, 10.476323], [1.316364, 1.73988, 13.428147], [1.30665, 1.702441, 16.38089], [1.357863, 1.782912, 19.321279], [1.490023, 10.038994, 13.424148], [1.496488, 10.046925, 16.38089], [1.489497, 10.010528, 19.327484], [4.341051, 1.01319, 11.953641], [4.316348, 0.968575, 14.894928], [4.328814, 0.982883, 17.850629], [-1.479777, 10.798792, 11.949128], [-1.495926, 10.773087, 14.894928], [-1.494377, 10.780334, 17.873883], [-1.482992, 10.789582, -0.03667], [0.013131, 4.918339, 10.374432], [0.040609, 4.971673, 13.405179], [0.032327, 4.988438, 16.38089], [0.004533, 4.922714, 19.415736], [2.931386, 7.234252, 13.428845], [2.935563, 7.232073, 16.38089], [2.907961, 7.124956, 19.357434]]}}, "run_times": ["r²SCAN relaxation of a strained layer in the DFT code (20 atoms): 49 s on 16 vCPUs (Intel Xeon).", "r²SCAN bands and permittivity of a strained layer in the DFT code (20 atoms): 80 s on 16 vCPUs (AMD EPYC).", "r²SCAN, HSE06, dielectric-dependent hybrid and spin–orbit levels of a strained layer in the DFT code (20 atoms): 96 s on 16 vCPUs (Intel Xeon).", "r²SCAN relaxation of a strained layer in the DFT code (20 atoms): 44 s on 16 vCPUs (AMD EPYC).", "r²SCAN bands and permittivity of a strained layer in the DFT code (20 atoms): 293 s on 16 vCPUs (AMD EPYC).", "r²SCAN, HSE06, dielectric-dependent hybrid and spin–orbit levels of a strained layer in the DFT code (20 atoms): 68 s on 16 vCPUs (AMD EPYC).", "r²SCAN relaxation of the superlattice (140 atoms): 130 s on 16 vCPUs (Intel Xeon)."]}